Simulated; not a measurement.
{"series": "Single impacts of Ar on bare Si₀.₅Ge₀.₅(100), with buckled dimers (p(2×2)), along the normal, aimed at point 1 of an evenly scattered sequence", "what_changes": "the impact's energy", "about": "These values are gathered from the members' own records, and the series may have further members that aren't given here. A pair of members is compared in the methods that have both. The methods disagree on it if two put it in opposite orders, each by more than any stated margin, and it's otherwise too close to tell if one is within that margin. Signs are counted likewise. A percentage is null where the mean size is within the margin. Agreement between methods doesn't show that they're right.", "quantities": [{"quantity": "the share of its energy that the projectile takes away, in %", "methods_and_checks": ["Each value is from one trajectory of a neutral atom into a slab at rest, by Born–Oppenheimer dynamics in VASP in the functional that is named. It hasn't been checked against measurements. The periodic cells are small, which can change what leaves and the damage. Such cells were tested against much larger ones with Ar, on a learned potential. Where either cell lost an atom off its top, both lost as many in about 70%. The counts of broken bonds differed by 28% of their mean. Bonds are judged by distance."], "members": [{"member": "15 eV", "note": "In r²SCAN: The Ar is reflected, and keeps 3.53 eV (23.5% of its energy). Nothing else leaves within 547 fs. Once relaxed, the slab's remaining atoms are within 1 Å of their places, and no bond between them is broken or new.", "r²SCAN": 23.5}, {"member": "25 eV", "note": "In r²SCAN: The Ar is reflected, and keeps 4.76 eV (19.0% of its energy). Nothing else leaves within 538 fs. Once relaxed, atoms of the slab that have moved by over 1 Å: 1 Ge and 1 Si (the deepest began 0.9 Å beneath the host's top). The furthest move is 4.67 Å. Bonds between its remaining atoms that are broken: 2 Ge–Ge, 1 Ge–Si and 1 Si–Si. New ones: 2 Ge–Si, 2 Si–Si and 1 Ge–Ge (2.38 to 2.66 Å).", "r²SCAN": 19.0}, {"member": "35 eV", "note": "In r²SCAN: The Ar is reflected, and keeps 3.64 eV (10.4% of its energy). Nothing else leaves within 453 fs. Once relaxed, atoms of the slab that have moved by over 1 Å: 3 Ge and 5 Si (the deepest began 3.2 Å beneath the host's top), of which 1 took a like atom's place. The furthest move is 4.22 Å. Bonds between its remaining atoms that are broken: 6 Si–Si, 3 Ge–Si and 1 Ge–Ge. New ones: 8 Ge–Si, 6 Si–Si and 2 Ge–Ge (2.28 to 2.96 Å). Its own record lists a doubt.", "r²SCAN": 10.4}, {"member": "50 eV", "note": "It's left out, since recoils collided across the periodic cell's side. Its own record lists a doubt."}]}, {"quantity": "the projectile's greatest depth beneath the host's highest atom, in Å", "methods_and_checks": ["Each value is from one trajectory of a neutral atom into a slab at rest, by Born–Oppenheimer dynamics in VASP in the functional that is named. It hasn't been checked against measurements."], "members": [{"member": "15 eV", "r²SCAN": -0.51}, {"member": "25 eV", "r²SCAN": -0.1}, {"member": "35 eV", "note": "Its own record lists a doubt.", "r²SCAN": 0.23}, {"member": "50 eV", "note": "Its own record lists a doubt.", "r²SCAN": 0.72}]}, {"quantity": "the greatest kinetic energy of any of the slab's atoms, in eV", "methods_and_checks": ["Each value is from one trajectory of a neutral atom into a slab at rest, by Born–Oppenheimer dynamics in VASP in the functional that is named. It hasn't been checked against measurements."], "members": [{"member": "15 eV", "r²SCAN": 7.73}, {"member": "25 eV", "r²SCAN": 12.46}, {"member": "35 eV", "note": "Its own record lists a doubt.", "r²SCAN": 16.76}, {"member": "50 eV", "note": "Its own record lists a doubt.", "r²SCAN": 22.53}]}, {"quantity": "the potential energy at the step with the greatest force on the projectile, in eV", "methods_and_checks": ["Single points in VASP on structures from one r²SCAN trajectory for each member, counted from the slab at rest and the projectile far away. All the methods share those structures, and what an impact leaves is partly chance, so their agreement doesn't make a jump between members a trend. No such energy has been checked against a measurement."], "members": [{"member": "15 eV", "r²SCAN": 7.33, "r²SCAN+rVV10": 7.18, "PBEsol": 6.82, "RPBE": 7.73}, {"member": "25 eV", "r²SCAN": 11.71, "r²SCAN+rVV10": 11.56, "PBEsol": 11.09, "RPBE": 12.14}, {"member": "35 eV", "note": "Its own record lists a doubt.", "r²SCAN": 15.63, "r²SCAN+rVV10": 15.48, "PBEsol": 14.93, "RPBE": 16.05}, {"member": "50 eV", "note": "Its own record lists a doubt.", "r²SCAN": 21.71, "r²SCAN+rVV10": 21.55, "PBEsol": 20.9, "RPBE": 22.14}], "agreement": {"margin": 0.2, "all methods": {"on_each_member's_sign": {"agree": 4, "disagree": 0}, "on_each_pair's_order": {"agree": 6, "disagree": 0}}, "r²SCAN+rVV10 against r²SCAN": {"on_each_member's_sign": {"agree": 4, "disagree": 0}, "on_each_pair's_order": {"agree": 6, "disagree": 0}, "mean_difference": -0.153, "mean_absolute_difference_as_percent_of_the_mean_size": 1.1, "mean_absolute_difference_in_changes_between_members_as_percent_of_their_mean_size": 0.1}, "PBEsol against r²SCAN": {"on_each_member's_sign": {"agree": 4, "disagree": 0}, "on_each_pair's_order": {"agree": 6, "disagree": 0}, "mean_difference": -0.66, "mean_absolute_difference_as_percent_of_the_mean_size": 4.7, "mean_absolute_difference_in_changes_between_members_as_percent_of_their_mean_size": 2.1}, "RPBE against r²SCAN": {"on_each_member's_sign": {"agree": 4, "disagree": 0}, "on_each_pair's_order": {"agree": 6, "disagree": 0}, "mean_difference": 0.42, "mean_absolute_difference_as_percent_of_the_mean_size": 3.0, "mean_absolute_difference_in_changes_between_members_as_percent_of_their_mean_size": 0.2}}}, {"quantity": "the lasting energy of the relaxed slab and of all that left it, in eV", "methods_and_checks": ["Single points in VASP on structures from one r²SCAN trajectory for each member, counted from the slab at rest and the projectile far away. All the methods share those structures, and what an impact leaves is partly chance, so their agreement doesn't make a jump between members a trend. No such energy has been checked against a measurement. The periodic cells are small, which can change what leaves and the damage. Such cells were tested against much larger ones with Ar, on a learned potential. Where either cell lost an atom off its top, both lost as many in about 70%. The counts of broken bonds differed by 28% of their mean. Bonds are judged by distance."], "members": [{"member": "15 eV", "note": "One k-point couples the damage to its periodic images, so each method's value includes +0.14 eV, by which a shifted 2×2 mesh changes r²SCAN's on the same structures.", "r²SCAN": 0.37, "r²SCAN+rVV10": 0.34, "PBEsol": 0.28, "RPBE": 0.46}, {"member": "25 eV", "note": "One k-point couples the damage to its periodic images, so each method's value includes +0.29 eV, by which a shifted 2×2 mesh changes r²SCAN's on the same structures.", "r²SCAN": 1.65, "r²SCAN+rVV10": 1.64, "PBEsol": 1.51, "RPBE": 1.35}, {"member": "35 eV", "note": "One k-point couples the damage to its periodic images, so each method's value includes +0.99 eV, by which a shifted 2×2 mesh changes r²SCAN's on the same structures. Its own record lists a doubt.", "r²SCAN": 3.68, "r²SCAN+rVV10": 3.61, "PBEsol": 2.87, "RPBE": 3.23}, {"member": "50 eV", "note": "It's left out, since recoils collided across the periodic cell's side. Its own record lists a doubt."}], "agreement": {"margin": 0.3, "all methods": {"on_each_member's_sign": {"agree": 2, "disagree": 0, "too_close_to_tell": 1}, "on_each_pair's_order": {"agree": 3, "disagree": 0}}, "r²SCAN+rVV10 against r²SCAN": {"on_each_member's_sign": {"agree": 3, "disagree": 0}, "on_each_pair's_order": {"agree": 3, "disagree": 0}, "mean_difference": -0.0367, "mean_absolute_difference_as_percent_of_the_mean_size": 1.9, "mean_absolute_difference_in_changes_between_members_as_percent_of_their_mean_size": 1.8}, "PBEsol against r²SCAN": {"on_each_member's_sign": {"agree": 2, "disagree": 0, "too_close_to_tell": 1}, "on_each_pair's_order": {"agree": 3, "disagree": 0}, "mean_difference": -0.347, "mean_absolute_difference_as_percent_of_the_mean_size": 18.2, "mean_absolute_difference_in_changes_between_members_as_percent_of_their_mean_size": 21.8}, "RPBE against r²SCAN": {"on_each_member's_sign": {"agree": 3, "disagree": 0}, "on_each_pair's_order": {"agree": 3, "disagree": 0}, "mean_difference": -0.22, "mean_absolute_difference_as_percent_of_the_mean_size": 14.7, "mean_absolute_difference_in_changes_between_members_as_percent_of_their_mean_size": 16.3}}}]}